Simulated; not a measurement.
{"formula": "YPt4Ga2Al", "space_group": "R-3m", "property": "optical response and colour of a metal", "method": {"name": "r²SCAN", "program": "dft", "known_error": "In our tests on 21 metals, its reflectance near 633 nm missed the measured one by 4 percentage points in the median, but by 19 to 28 in copper, TiN and AuAl₂, and in an earlier test by 38 in VN."}, "notes": ["The spectrum is that of independent particles, without local fields or spin–orbit coupling. The free electrons' damping isn't calculated, but taken as 0.1 eV. The transitions between bands are smeared by 0.1 eV, and their lifetimes, which would smooth peaks and dips, are left out.", "A reflectance is a flat surface's at normal incidence, and the colour is that of its mirror reflection in daylight. They and ε are means over polarisations. The film is free-standing and has that mean ε, and the sunlight is AM1.5G. The sphere is far smaller than the wavelength, and a value for a range is a mean over photon energy.", "The lowest plasmon is taken as the first energy at which ε₁ rises through zero with an ε₂ under 2, or under 5 if that zero is sharp. The strongest peak of energy loss can lie far higher. Over 8 eV ε₁ often grazes zero, so the plasmon can be many eV wide, and another zero could have counted. Its energy hasn't been tested against measurement."], "values": {"unscreened_plasma_energy_of_free_electrons_eV": 5.14, "least_unscreened_plasma_energy_over_polarisations_eV": 3.65, "polarisation_of_plasmon_and_onset": "across c", "lowest_plasmon_eV": 16.93, "interband_onset_eV": null, "reflectance_percent": {"450 nm": 52, "550 nm": 65, "633 nm": 67, "650 nm": 67}, "permittivity_at_633_nm": {"ε1": -8.8, "ε2": 19}, "interband_ε2": {"0.5 eV": 36, "0.75 eV": 62, "1 eV": 61, "1.25 eV": 34, "1.5 eV": 25, "2 eV": 18, "3 eV": 7.0, "5 eV": 7.5}, "plasmonic_quality_−ε1/ε2_at_633_nm": 0.47, "colour_CIELAB": {"L*": 84, "a*": -4, "b*": 10, "C*": 11}, "sunlight_absorbed_by_an_opaque_piece_percent": 34, "daylight_through_a_10_nm_film_percent": 26, "width_of_hyperbolic_range_eV": 0.0, "absorption_of_a_small_sphere_in_water_um2_per_um3": {"400 to 700 nm": 24, "700 to 1350 nm": 3.5}, "mean_interband_ε2_from_800_to_2500_nm": 46}, "structure": {"cell": {"a": 4.262, "c": 25.743}, "sites": [["Y", "3a", 0, 0, 0], ["Pt", "6c", 0, 0, 0.136], ["Pt", "6c", 0, 0, 0.4037], ["Ga", "6c", 0, 0, 0.2484], ["Al", "3b", 0, 0, 0.5]], "relaxed_in": "r²SCAN", "starting_structure": "a calculated one from the Alexandria database"}, "ground_state": {"method": "r²SCAN", "program": "dft", "energy_above_hull_meV_per_atom": 52, "magnetic_order": "none"}, "notes_on_the_results": {"notes": ["The free electrons' plasma energy is 5.14 eV (5.7 across c and 3.7 along c). The plasmon is given for light polarised across c, where the crystal conducts best. That polarisation's ε₁ first rises through zero at 3.13 eV, but with an ε₂ of 5.7 that is too damped to count as a plasmon. The lowest zero that is sharp, or has little loss, is the plasmon at 16.93 eV.", "Up to 8 eV, the mean ε₂ of the transitions between bands has local peaks of 68 at 0.9 eV and 9.0 at 4.4 eV. For light polarised across c, the ε₂ of the transitions between bands is already over 1 at 0.3 eV, the lowest energy that is looked at, so no onset is given. A clear window, in which it stays under 1 just above the plasmon, is looked for only where the plasmon lies under 5 eV.", "At 633 nm, by axis, ε is −13 + 14i across c and −0.48 + 29i along c. Depending on the polarisation, it reflects 70% across c and 60% along c, a contrast of 11 points by the unrounded values.", "Between 0.5 and 5 eV, a small sphere of it in water absorbs with its most prominent peak at 2.97 eV, where its cross-section for each volume is 45 μm² per μm³ and ε is −1.9 + 5.8i for the polarisation that absorbs most. By 5 eV that cross-section has risen further, to 63. The sphere's plasmon needs ε₁ near −3.5 and a small ε₂.", "From 0.48 eV to 1.93 eV, ε₁ is negative for one polarisation and positive for another, and that is the widest of several such stretches. But to count as hyperbolic it has to be larger in size than ε₂ in both, and no such range is 0.05 eV wide. Within that stretch it comes nearest at 0.61 eV, where ε is −22 + 61i across c and 11 + 49i along c."]}, "run_times": {"this_property": ["r²SCAN single point with independent-particle optics (8 atoms, 400 k-points, 123 bands, k·p interpolation between the k-points): 77 s on 4 vCPUs (AMD EPYC)."]}}